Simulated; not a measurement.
{"formula": "K4NaZn3F12", "space_group": "Im-3m", "property": "relaxed structure and formation energy", "method": {"name": "r²SCAN", "program": "dft", "known_error": "On oxides and halides in our tests, it missed measured formation enthalpies by 0.07 eV per atom and volumes by 1% on average. Its competing phases and elements may have used any of our builds. Put on one zero, their energies agreed within 0.13 meV per atom in nine of ten, but about one magnetic run in fifty ended in another state."}, "notes": ["A learned potential took the relaxation's first steps, and DFT finished it. No distortion of lower symmetry was looked for, except any that an order of spins or orbitals brings, so the crystal may be unstable against one.", "The hull is built from a list of measured and predicted phases of these elements, in the same method. Most of those were relaxed by a learned potential and then loosely by DFT, which in a few left the potential's cell as it was.", "The states at the Fermi level are averaged over about 0.1 eV.", "A label such as F1 counts that element's sites, in the structure's order.", "The formation energy is relative to bcc K, bcc Na, hcp Zn and F₂ molecules.", "Our list of phases has no other structure of this formula, so none was compared.", "Without a U, r²SCAN can turn an insulating oxide or halide with moments into a metal.", "r²SCAN can give a metal moments that are too large, or that the real one lacks, and can choose the wrong order."], "caution": "Some of these results are doubtful; see the notes after them.", "structure": {"cell": {"a": 8.16}, "sites": [["K", "8c", 0.25, 0.25, 0.25], ["Na", "2a", 0, 0, 0], ["Zn", "6b", 0, 0.5, 0.5], ["F", "12d", 0.25, 0, 0.5], ["F", "12e", 0.2682, 0, 0]], "relaxed_in": "r²SCAN", "before_relaxation": {"source": "a calculated one from the Alexandria database", "space_group": "Im-3m", "cell": {"a": 8.341}, "sites": [["K", "8c", 0.25, 0.25, 0.25], ["Na", "2a", 0, 0, 0], ["Zn", "6b", 0, 0.5, 0.5], ["F", "12d", 0.25, 0, 0.5], ["F", "12e", 0.2685, 0, 0]]}}, "values": {"formation_energy_eV_per_atom": -2.758, "energy_above_hull_meV_per_atom": 0, "cohesive_energy_eV_per_atom": 3.73, "band_gap_eV": 0.0, "states_at_fermi_level_per_eV_per_atom": 0.31, "unenhanced_sommerfeld_coefficient_mJ_per_K2_per_mol_of_atoms": 0.73, "density_g_per_cm3": 3.69, "volume_Å3_per_atom": 13.59, "magnetic_order": "ferromagnetic", "kind_of_order_is_decided_in_this_method": false, "net_moment_μB_per_formula_unit": 1.0, "dimensions_of_bonding": 3, "is_polar": false, "nearest_neighbours_Å": {"Zn–F": 1.89, "Na–F": 2.19, "K–F": 2.89}, "neighbours": {"K": "12 F at 2.89 Å [KF₁₂ cuboctahedron]", "Na": "6 F at 2.19 Å [NaF₆ octahedron]", "Zn": "6 F (2 at 1.89 and 4 at 2.04 Å) [ZnF₆ octahedron]", "F1": "2 Zn at 2.04 Å (180° apart) and 4 K at 2.89 Å", "F2": "1 Zn at 1.89 Å, 1 Na at 2.19 Å and 4 K at 2.89 Å"}, "shortest_distances_of_other_pairs_Å": {"K–Na": 3.53, "K–Zn": 3.53}, "lowest_mixture_of_other_formulas": [{"formula": "K3NaZn2F9", "space_group": "P-3m1", "share_of_atoms": 0.75, "formation_energy_eV_per_atom": -2.718, "structure_is_from": "Alexandria"}, {"formula": "KZnF3", "space_group": "Pm-3m", "share_of_atoms": 0.25, "formation_energy_eV_per_atom": -2.836, "structure_is_from": "the Materials Project"}], "energy_above_that_mixture_meV_per_atom": -10}, "notes_on_the_results": {"notes": ["A rougher run with slight opposed spins ended close enough in energy to parallel spins that those may not be the lowest, so the kind of order isn't decided.", "Through its 6 F, Na shares corners with 6 Zn. Through its 6 F, Zn shares corners with 2 Na and 4 Zn (Zn–F–Zn 180°). That count leaves out K.", "The relaxed crystal is itself among the listed phases, one from Alexandria.", "Its Fermi level lies about 0.2 eV below a gap of about 5.7 eV, with 1 hole between them for every 20 atoms. A functional without exact exchange, or a high symmetry, can spread out a carrier that the real crystal traps."]}, "run_times": {"relaxation_and_ground_state": ["The learned potential PET-MAD, first guess at the structure, which DFT may not use (20 atoms): 10 s on 4 vCPUs (AMD EPYC).", "r²SCAN single point, 7 runs: from 15 s (20 atoms, 4×4×4 k-mesh, light settings) to 36 s (40 atoms, 32 k-points, spin-polarised, light settings) on 4 vCPUs (Intel Xeon), summing to 2.8 min.", "r²SCAN single point, 2 runs (spin-polarised): 7 s (40 atoms, 32 k-points, light settings) and 10 s (20 atoms, 7×7×7 k-mesh) on 16 vCPUs.", "r²SCAN relaxation (20 atoms, 6×6×6 k-mesh, spin-polarised, 5 steps): 12 s on 16 vCPUs (Intel Xeon).", "r²SCAN single point with band energies, 2 runs (20 atoms, 7×7×7 k-mesh, spin-polarised): 11 s (bands at 4 k-points) and 29 s (bands at 50 k-points) on 16 vCPUs (Intel Xeon).", "Together these used 30 vCPU-minutes."]}}